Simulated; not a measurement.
{"formula": "MgNi3B2", "space_group": "P6_422", "property": "vacancy", "of": {"defect": "Mg vacancy", "charge": 0}, "method": {"name": "r²SCAN supercell, relaxed in a fixed cell", "program": "dft", "known_error": "In 25 pure metals the vacancy's energy was 0.3 eV from the measured one on average and up to 1.1 eV off; no alloy or metallic compound was checked, and of magnetic compounds only two oxides, whose O vacancies were 0.3 and 0.9 eV too high."}, "notes": ["It is in a supercell of 72 atoms that repeats every 9.7 Å.", "In the compound the chemical potential of Mg is at most its element's, and wherever it is lower, the vacancy costs less by as much."], "structure": {"cell": {"a": 4.843, "c": 8.693}, "sites": [["Mg", "3a", 0, 0, 0], ["Ni", "3d", 0.5, 0, 0.5], ["Ni", "6f", 0.5, 0, 0.2076], ["B", "6i", 0.3868, 0.7736, 0]], "relaxed_in": "r²SCAN", "starting_structure": "a calculated one from the Materials Project"}, "values": {"formation_energy_with_its_atom_put_in_its_element_eV": 1.82, "the_same_with_no_atom_moved_eV": 2.08, "element_as": "hcp Mg (space group P6_3/mmc)", "change_of_net_moment_muB": 0.0}, "ground_state": {"method": "r²SCAN", "program": "dft", "energy_above_hull_meV_per_atom": 0, "magnetic_order": "none"}, "notes_on_the_results": {"notes": ["Relaxing moves the nearest atoms: 4 B by 0.04 Å inwards; 12 Ni by 0.01 Å outwards on average; 2 Mg by 0.28 Å inwards.", "A learned potential (PET-OMat) gave DFT its first guess, and found no other low minimum by pushing the atoms around this vacancy."]}, "run_times": {"this_property": ["The learned potential PET-OMat, relaxations of a supercell with a vacancy (71 atoms, 1 defect position): 28 s on 16 vCPUs (AMD EPYC).", "r²SCAN relaxation in a fixed cell, 2 runs (3×3×3 k-mesh): 39 s (71 atoms, 4 steps) and 40 s (72 atoms, 5 steps) on 16 vCPUs (AMD EPYC).", "r²SCAN single point, 5 runs: from 30 s (71 atoms, 3×3×3 k-mesh) to 2.1 min (71 atoms, 192 k-points) on 16 vCPUs (AMD EPYC), summing to 5.7 min.", "r²SCAN single point (18 atoms, 108 k-points): 14 s on 4 vCPUs (AMD EPYC).", "Together these used 2.0 vCPU-hours.", "Its runs, timed or not, include those on the perfect crystal, but not any shared ones behind its element's energy."]}}